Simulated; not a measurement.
{"formula": "Sr3CrN4", "space_group": "Pmn2_1", "property": "Bader charges", "method": {"name": "r²SCAN, with Bader's analysis of the density", "program": "our DFT code", "known_error": "In our tests on over 100 crystals, our DFT code's and VASP's mean charges of an element differed by 0.01 e in the median, and by about 0.3 e at most, in perchlorates, where our DFT code's match a calculation with all the electrons."}, "notes": ["Sites are numbered by element in the order of the structure's list, and are given only where an element's atoms differ by 0.05 e or more.", "A Bader charge is not an oxidation state: in a salt it's usually smaller, and in an alloy it also counts how the atoms share the space.", "Our own script averages the atoms' charges, and gives any maximum of the density on a bond between two like atoms of a non-metal or metalloid to those atoms.", "The remaining notes are on the crystal's structure and ground state.", "The gap in r²SCAN is typically 20 to 30% too narrow, by our tests."], "caution": "The crystal's structure or ground state is in some doubt; see the notes after the results.", "structure": {"cell": {"a": 7.723, "b": 6.824, "c": 5.509}, "sites": [["Sr", "2a", 0, 0.1289, 0], ["Sr", "4b", 0.24, 0.3272, 0.4994], ["Cr", "2a", 0, 0.8168, 0.4544], ["N", "2a", 0, 0.0703, 0.5221], ["N", "2a", 0, 0.8055, 0.145], ["N", "4b", 0.194, 0.6975, 0.5413]], "relaxed_in": "r²SCAN", "starting_structure": "a guess, made by putting other elements into a known structure and scaling its cell"}, "values": {"mean_charges_e": {"Sr": 1.47, "Cr": 1.81, "N": -1.55}, "charges_of_unlike_sites_e": {"N1": -1.58, "N2": -1.46, "N3": -1.59}, "mean_basin_volumes_Å3": {"Sr": 19.5, "Cr": 8.2, "N": 19.6}}, "ground_state": {"method": "r²SCAN", "program": "our DFT code", "energy_above_hull_meV_per_atom": 169, "magnetic_order": "none"}, "notes_on_the_results": {"notes": ["The remaining notes are on the crystal's structure and ground state.", "The crystal lies 169 meV per atom above another structure of this formula, a measured one (COD 8100364) in space group Pbca."]}, "run_times": {"this_property": ["Our DFT code, r²SCAN single point with Bader charges (16 atoms, 144 k-points): 33 s on 4 vCPUs (AMD EPYC)."]}}